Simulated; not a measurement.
{"formula": "Y6NiGe2", "space_group": "P-62m", "property": "magnetic ground state among collinear orders", "method": {"name": "r²SCAN", "program": "dft", "known_error": "On metals with no moment on V to Ni or in an f shell in our tests, it told rightly whether a magnet has a net moment or is an antiferromagnet in 4 of 7, gave moments to 7 of 18 that have no magnetic order, and made weak magnets' moments several times too large. Its competing phases and elements may have used any of our builds. Put on one zero, their energies agreed within 0.13 meV per atom in nine of ten, but about one magnetic run in fifty ended in another state."}, "notes": ["The moments are spins alone, and a site's is that within a sphere whose radius is about 0.4 of its atom's shortest bond.", "A label such as Y1 counts that element's sites, in the structure's order.", "The polarisation is averaged over about 0.1 eV.", "Moments that are too large can reverse the polarisation's sign, as they do in iron.", "In our tests r²SCAN made most magnetic metals' net moments too large, a few by over half. A weak moment can be several times too large, and even a large one may not be real."], "caution": "Some of these results are doubtful; see the notes after them.", "structure": {"cell": {"a": 7.959, "c": 4.139}, "sites": [["Y", "3f", 0.4074, 0, 0], ["Y", "3g", 0.7492, 0, 0.5], ["Ni", "1a", 0, 0, 0], ["Ge", "2d", "1/3", "2/3", 0.5]], "relaxed_in": "r²SCAN", "starting_structure": "a calculated one from the Open Quantum Materials Database"}, "values": {"magnetic_order": "ferromagnetic", "kind_of_order_is_decided_in_this_method": true, "net_moment_μB_per_formula_unit": 2.83, "magnetisation_T": 0.15, "site_moments_μB": {"Y1": 0.27, "Y2": 0.13, "Ni": 0.16, "Ge": -0.07}, "spin_polarisation_at_fermi_level_percent": 84, "list_of_orders": [{"order": "parallel spins", "energy_meV_per_magnetic_atom": 0}, {"order": "parallel spins (0.3 μB on only 1/3 of the Y and 0.1 μB on Ni)", "energy_meV_per_magnetic_atom": 19.5}, {"order": "spins opposed in none of the Y1–Y1 pairs at 4.15 Å and all of the Y1–Y2 pairs at 7.30 Å (0.2 μB on only 1/3 of the Y and 0.1 μB on Ni)", "energy_meV_per_magnetic_atom": 35}]}, "ground_state": {"method": "r²SCAN", "program": "dft", "energy_above_hull_meV_per_atom": 69}, "notes_on_the_results": {"notes": ["By their coarse meshes of k-points, the list's energies can be several meV off.", "This is the lowest state found from nine collinear starts. The list's distances and energies, per magnetic atom, are from rougher runs with fewer k-points, on the structure relaxed from parallel spins. With the two compared states relaxed and with the full k-points, the best other state of short period lies 36 meV per magnetic atom higher. An order that turns over less often, as with two layers up and two down, or unevenly, as with one spin in four, lies closer to parallel spins, at +29 meV per magnetic atom with the full k-points, but isn't counted as the best other state. The list leaves out further states, from +42 up. The atoms that count as magnetic here are half of the Y and all of the Ni."]}}